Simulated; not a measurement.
{"material": "amorphous W₈₀Ni₂₀", "nominal_atomic_percent": {"Ni": 20.0, "W": 80.0}, "how_its_cells_were_made": "The learned potential PET-MAD-S 1.6 cooled 6 melts of about 100 atoms (starting temperature 2800 to 3200 K) at 22 to 25 K/ps, with its pressure corrected to DFT's, to 45% of their starting temperature, and then to 300 K in a few ps. VASP, in r²SCAN at one k-point, without spin, then relaxed each glass's atoms and volume at 0 K. So fast a quench leaves more disorder than a real glass has, and the composition may really crystallise or unmix.", "cell": "Number 3 of 6. One cell's values scatter about the glass's.", "atoms_in_the_cell": {"Ni": 20, "W": 80}, "structure": {"method": "A learned potential's quench, relaxed in r²SCAN by VASP.", "cubic_cell_side_angstrom": 11.497, "positions_angstrom": {"Ni": [[9.85, 0.55, 9.05], [5.08, 0.41, 8.86], [6.37, 9.55, 3.46], [2.88, 11.13, 9.07], [1.51, 5.11, 4.59], [7.24, 10.38, 6.24], [11.37, 3.85, 3.54], [6.08, 1.11, 6.6], [0.85, 7.82, 7.54], [7.46, 4.72, 3.19], [9.48, 11.08, 6.54], [3.97, 3.46, 6.64], [9.75, 5.69, 3.52], [6.56, 2.16, 3.07], [0.57, 3.99, 1.06], [2.31, 1.31, 2.85], [7.49, 0.74, 4.66], [7.52, 9.04, 8.26], [6.04, 1.34, 10.79], [6.9, 8.22, 1.27]], "W": [[8.78, 9.77, 1.53], [10.65, 8.16, 3.46], [6.35, 9.91, 10.63], [1.73, 2.93, 7.72], [7.46, 11.5, 8.61], [0.3, 0.76, 7.0], [5.86, 2.83, 8.3], [6.87, 5.13, 9.58], [5.45, 3.78, 11.14], [8.48, 4.2, 7.4], [11.2, 5.44, 8.21], [8.91, 3.07, 4.19], [2.35, 9.85, 7.03], [3.21, 6.5, 2.72], [9.01, 1.07, 2.3], [8.03, 5.74, 5.36], [5.79, 5.41, 7.05], [2.47, 3.76, 2.7], [11.47, 9.71, 5.5], [10.77, 6.53, 5.76], [5.11, 4.28, 2.45], [8.31, 0.41, 11.24], [6.46, 11.43, 1.62], [3.98, 4.83, 9.05], [10.89, 9.91, 8.16], [4.1, 11.33, 11.34], [10.46, 7.58, 9.42], [6.39, 3.43, 5.35], [10.98, 11.41, 0.15], [4.28, 2.04, 4.39], [8.08, 2.54, 9.58], [10.35, 2.39, 11.19], [2.34, 7.7, 0.52], [10.65, 1.11, 4.75], [1.92, 10.88, 1.22], [1.87, 8.96, 2.97], [6.3, 7.93, 6.01], [3.43, 0.92, 6.95], [8.57, 1.78, 6.78], [9.02, 8.53, 6.11], [2.09, 11.24, 4.74], [3.63, 7.46, 7.16], [5.7, 6.87, 3.14], [1.13, 9.33, 9.95], [4.12, 11.08, 2.88], [11.39, 8.77, 0.86], [0.61, 6.15, 2.44], [5.04, 9.8, 7.66], [1.05, 3.89, 10.06], [7.76, 7.54, 10.5], [4.54, 8.95, 1.46], [8.31, 6.7, 7.94], [2.26, 6.74, 9.45], [9.67, 4.2, 1.59], [4.97, 10.94, 5.29], [1.73, 7.51, 5.13], [2.05, 5.36, 6.95], [1.82, 1.93, 0.3], [4.14, 5.49, 4.98], [4.96, 6.63, 0.14], [5.57, 7.42, 8.93], [9.37, 9.64, 10.43], [4.09, 8.62, 4.56], [9.5, 7.04, 1.09], [3.56, 2.2, 9.88], [1.8, 2.6, 5.11], [10.62, 2.85, 8.55], [7.29, 5.63, 0.94], [0.03, 1.82, 2.26], [8.14, 7.64, 3.49], [10.99, 3.63, 5.99], [2.97, 4.74, 0.25], [7.52, 2.8, 0.92], [0.26, 6.21, 11.24], [8.88, 10.35, 4.14], [4.44, 1.98, 1.35], [11.23, 10.74, 2.85], [0.95, 0.84, 9.58], [9.44, 4.95, 10.4], [3.78, 9.01, 10.05]]}}, "density": {"method": "The volume that VASP's r²SCAN gave after the learned potential's quench.", "known_error": "Against 31 measured amorphous metals it was 3% high on average, and its root-mean-square error in a change was 9%.", "g_per_cm3": 17.4}, "resistivity": {"method": "Calculated by the Kubo–Greenwood formula, in r²SCAN without spin, by our plane-wave PAW DFT code, at 500 eV on a shifted 3×3×3 mesh. The formula's delta function is broadened to a half-width of 0.1 eV at 1/e of its height. The conductivity is averaged over the axes. The structure is VASP's relaxed one, with no thermal motion, so the temperature enters only by the Fermi function. Spin–orbit coupling, localisation beyond the cell, and a real sample's impurities, voids and surfaces are left out.", "known_error": "It narrowly missed our bar on 93 measured amorphous metals with under 40% of Mn, Fe and Co. It was about 10% low on average, and the root-mean-square error of the logarithm was 26% (32% among films), against 53% for one constant. By a split made afterwards, the 71 that are based on transition metals give 21% against 28%, with 83% of clearly different pairs in the right order, where our bar is 85%. All ten that measure over 300 µΩ cm came out at 0.4 to 0.7 of that. Only one of the 93 held nitrogen, and none was a boride or phosphide of an early transition metal.", "at_300_k_microohm_cm": 143.0, "at_other_broadenings_microohm_cm": {"0.05 eV": 141.0, "0.2 eV": 143.0, "0.4 eV": 135.0}, "notes_on_the_results": {"cautions": ["Among the checked alloys that were calculated at 100 to 200 µΩ cm, one constant did as well as this method (22%), so a small difference from another such alloy may not be real."]}}, "density_of_states": {"method": "Our sums over the same levels, in r²SCAN without spin, by our plane-wave PAW DFT code, each broadened by exp(−x²/s²) with s = 0.15 eV, and counting both spins.", "known_error": "It wasn't checked against measurements. A measured Sommerfeld coefficient is larger than the bare one, by the electrons' coupling to vibrations and spins.", "at_the_fermi_level_per_ev_and_atom": 0.71}, "run_times": ["r²SCAN ground state and Kubo–Greenwood sums in our DFT code (100 atoms): 333 s on 16 vCPUs (AMD EPYC)."]}